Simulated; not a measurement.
{"subject": "Diffusion of one Cr adatom at a close-packed step of Pt(100)", "series": ["Adatoms at a close-packed step of Pt(100), in which the adatom changes", "Cr adatoms at a close-packed step of metals' fcc (100) faces, in which the substrate's metal changes"], "substrate": "The cell has Pt₈₀ and one adatom, in 11.10 × 12.72 Å at 84°, and is 23.7 Å high. It was cut from the fcc crystal (a = 3.926 Å in r²SCAN+rVV10), with close-packed rows along x, and its lowest 40 atoms are held. The slab is the vicinal (9 1 1) face, whose straight steps have no kinks and lie only four or five rows apart. The clean slab was relaxed in each semilocal method, also from one random shake, which found nothing lower by over 0.02 eV. No other reconstruction was tried, whatever the real face does.", "method": {"r²SCAN+rVV10": "Plane-wave PAW in the DFT code, with a cutoff of 570 eV (the middle of a smooth one), 3 × 3 k-points centred on Γ, Gaussian smearing of 0.15 eV extrapolated to zero, and a dipole correction. Spin is collinear, with a free moment. Each site and saddle is converged to 0.03 eV/Å on DFT's own forces, and each saddle's DFT curvature along its path is negative or nearly zero, unless a doubt says otherwise. Forces had an SCF tolerance of 1e-6 eV an atom, which is looser than the default. Each energy had the default, and the program's search for lower electronic states.", "PBEsol": "Converged in the same way at its own lattice constant (-0.2%), with a cutoff of 420 eV. Its points began at r²SCAN+rVV10's, and it had no search of its own for other sites or paths.", "RPBE": "Converged in the same way at its own lattice constant (+1.7%), with a cutoff of 420 eV. Its points began at r²SCAN+rVV10's, and it had no search of its own for other sites or paths.", "search": "The learned potential PET-OMat-S v1.0.0, corrected to this case's 57 r²SCAN+rVV10 points, proposed the structures. From 25 unlike places it found 3 sites and traced 5 paths between sites, and 1 exchange with one surface atom, of which DFT followed the lowest if it came within about 0.6 eV of the hops. Every energy here is DFT's, but which sites a saddle joins, and the stability of each point in other directions, rest on that corrected potential.", "left_out": "The energies have no zero-point or thermal part, and no spin–orbit coupling. The cell is neutral, and the surface has no defects but those named."}, "known_errors": ["Against 5 measured barriers along steps, r²SCAN+rVV10's median error is 35% (0.27 eV), and against 10 measured Ehrlich–Schwoebel barriers it is 0.15 eV (120% of their mean size), with 0.68 eV the worst. PBEsol's are 39% and 136%, and RPBE's 30% and 98%. Always guessing the median measured value would err by 18% and 0.05 eV (44%), so both miss our marks. It was noticed afterwards that one measured descent probably counts from a trap at the step's brink. Counted so, r²SCAN+rVV10's median error falls to 0.10 eV (85%), which still misses. Real steps have kinks, at which descent can be easier. On flat faces, mostly of metals, r²SCAN+rVV10's barriers have a median error of 26% against 87 measurements, which misses our mark of 20%.", "Against 26 measured adsorption energies of metal atoms, nearly all on metals, r²SCAN+rVV10's median error is 26% (0.53 eV; always guessing the measured median gives 15%), and it binds too strongly in 21. That misses our mark of 10%.", "A harder search from other starts, begun on another potential, was made for 7 random cases of this sort (1 slower one had not ended, and may do worse). It changed none of 27 barriers by over 0.03 eV, and 1 more had a value in only one of the searches. Rearranged structures are only met by chance, and it met one over 0.1 eV below the usual search's lowest in none of those cases.", "In 4 random cases at steps, one more layer with a finer k-mesh and more vacuum changed barriers by a mean of 0.02 eV (4% of their mean size) and at most 0.05 eV, and adsorption energies by a mean of 0.01 eV (1% or less of their mean size) and at most 0.01 eV. It changed one case's Ehrlich–Schwoebel barriers by more, from +0.09 to -0.06 eV by a hop, and from -0.07 to -0.16 by exchange. Wider terraces weren't tried. "], "meanings": "An adsorption energy is from the clean slab and the free atom, and is negative where the atom binds. The terrace's hop runs along the step, between the first and second rows behind the edge's own. A barrier for descending counts from the lowest site at the brink, or from the terrace's if the brink has none. An Ehrlich–Schwoebel barrier is the descent's saddle less that of the terrace's hop. In an exchange the adatom takes the place of an atom of the edge, and pushes it out to the step's foot. Exchange on the terrace and along the foot isn't covered, though on some (100) faces it is the terrace's easier move.", "doubts": ["Some of these results are doubtful; see the notes after them."], "energies_eV": {"barrier for hopping along the step's foot": {"r²SCAN+rVV10": 0.574, "PBEsol": 0.75, "RPBE": 0.609}, "barrier for descending by a hop": {"r²SCAN+rVV10": 0.993, "PBEsol": 1.172, "RPBE": 0.939}, "barrier for descending by exchange": {"r²SCAN+rVV10": 0.706, "PBEsol": 0.524, "RPBE": 0.484}, "adsorption energy at the step's foot": {"r²SCAN+rVV10": -4.579, "PBEsol": -4.956, "RPBE": -3.953}}, "not_found": ["r²SCAN+rVV10 has no barrier for hopping on the terrace, as its search found no stable site or no path for that."], "agreement_between_methods": ["The barrier for hopping along the step's foot spans 0.176 eV among these 3 methods, or 27% of their mean size.", "The adsorption energy at the step's foot spans 1.003 eV among these 3 methods, or 22% of their mean size.", "Of descent by a hop and descent by exchange, descent by exchange is lower in r²SCAN+rVV10, PBEsol and RPBE.", "They agree on the sign of each energy that more than one of them gives."], "rates_per_second": {"about": "At 25, 100, 250 and 400 °C, for crossing one copy of that saddle from the site that its barrier counts from, by transition-state theory with no tunnelling or recrossing. Every method takes r²SCAN+rVV10's prefactors, which treat the adatom alone, on a held slab, as a quantum harmonic oscillator. The prefactors haven't been checked against measurements, and an error of 0.1 eV in a barrier changes a rate 49-fold at 25 °C and 5.6-fold at 400 °C.", "hopping along the step's foot": {"prefactor": "5.3e12, 5.3e12, 5.3e12, 5.3e12 (from vibrations of 4.5, 4.7 and 5.6 THz at the site, and 3.4 and 6.5 THz across the saddle)", "r²SCAN+rVV10": "1.1e3, 9.4e4, 1.6e7, 2.7e8", "PBEsol": "1.1e0, 3.9e2, 3.1e5, 1.3e7", "RPBE": "2.7e2, 3.2e4, 7.2e6, 1.5e8", "fastest_over_slowest": "9.4e2, 2.4e2, 50, 21"}, "descending by a hop": {"prefactor": "4.6e12, 4.6e12, 4.6e12, 4.5e12 (from vibrations of 4.4, 4.6 and 5.5 THz at the site, and 4.2 and 5.8 THz across the saddle)", "r²SCAN+rVV10": "7.6e-5, 1.8e-1, 1.2e3, 1.7e5", "PBEsol": "7.1e-8, 6.8e-4, 2.3e1, 7.6e3", "RPBE": "6.2e-4, 9.5e-1, 4.1e3, 4.2e5", "fastest_over_slowest": "8.7e3, 1.4e3, 1.8e2, 56"}, "descending by exchange": {"prefactor": "5.3e12, 5.3e12, 5.3e12, 5.3e12 (assumed to be that for hopping along the step's foot, so these rates may be tenfold off or more)", "r²SCAN+rVV10": "6.2e0, 1.5e3, 8.3e5, 2.7e7", "PBEsol": "7.4e3, 4.4e5, 4.7e7, 6.3e8", "RPBE": "3.5e4, 1.5e6, 1.1e8, 1.3e9", "fastest_over_slowest": "5.7e3, 1.0e3, 1.4e2, 46"}}, "sites_and_saddles_in_r²SCAN+rVV10": {"site at the brink": {"nearest_neighbours_A": "2 Pt at 2.52, 1 Pt at 2.55, 1 Pt at 2.56", "distance_beyond_the_edge's_row_A": -1.36, "height_over_the_edge's_row_A": 1.68, "most_displaced_atom_of_the_slab": "Pt, by 0.11 Å", "adatom's_Bader_charge_e": 0.96, "adatom's_Hirshfeld_moment_muB": -3.69, "cell's_moment_muB": 1.67, "change_in_the_work_function_eV": -0.57, "atoms_around_the_adatom_A": "Cr 0.00 0.00 0.00; Pt -1.43 -1.15 -1.73; Pt 1.43 -1.16 -1.73; Pt 1.41 1.60 -1.40; Pt -1.41 1.61 -1.40; Pt 0.00 0.58 -3.48"}, "saddle of the descent by a hop": {"nearest_neighbours_A": "2 Pt at 2.46", "distance_beyond_the_edge's_row_A": 0.59, "height_over_the_edge's_row_A": 1.95, "most_displaced_atom_of_the_slab": "Pt, by 0.11 Å", "adatom's_Bader_charge_e": 0.81, "adatom's_Hirshfeld_moment_muB": 4.28, "cell's_moment_muB": 0.96, "change_in_the_work_function_eV": -0.86, "adatom's_rough_share_of_the_motion_along_the_path": 0.99, "atoms_around_the_adatom_A": "Cr 0.00 0.00 0.00; Pt -1.47 -0.26 -1.95; Pt 1.47 -0.26 -1.95; Pt 0.00 1.58 -3.31; Pt 1.39 -2.96 -2.36; Pt -1.39 -2.96 -2.36"}, "saddle of the descent by exchange": {"nearest_neighbours_A": "1 Pt at 2.31, 1 Pt at 2.39, 1 Pt at 2.48, 1 Pt at 2.68", "distance_beyond_the_edge's_row_A": -1.01, "height_over_the_edge's_row_A": 1.16, "most_displaced_atom_of_the_slab": "Pt, by 0.93 Å, with its neighbours 1 Cr at 2.31, 1 Pt at 2.60, 1 Pt at 2.64, 1 Pt at 2.69 Å", "adatom's_Bader_charge_e": 1.03, "adatom's_Hirshfeld_moment_muB": -3.16, "cell's_moment_muB": 0.17, "change_in_the_work_function_eV": -0.24, "adatom's_rough_share_of_the_motion_along_the_path": 0.43, "atoms_around_the_adatom_A": "Cr 0.00 0.00 0.00; Pt -1.26 1.88 -0.46; Pt -1.03 -1.73 -1.29; Pt 1.97 1.19 -0.92; Pt 1.79 -1.55 -1.26; Pt 0.39 0.19 -2.89; Pt -2.27 0.17 -2.88; Pt 0.42 2.96 -2.26; Pt -3.77 1.23 -0.95"}, "site at the step's foot": {"nearest_neighbours_A": "2 Pt at 2.52, 1 Pt at 2.59, 1 Pt at 2.60, 1 Pt at 2.75", "distance_beyond_the_edge's_row_A": 2.84, "height_over_the_edge's_row_A": -0.05, "most_displaced_atom_of_the_slab": "Pt, by 0.12 Å", "adatom's_Bader_charge_e": 1.04, "adatom's_Hirshfeld_moment_muB": -3.57, "cell's_moment_muB": 1.8, "change_in_the_work_function_eV": -0.31, "atoms_around_the_adatom_A": "Cr 0.00 0.00 0.00; Pt 1.47 -0.98 -1.80; Pt -1.47 -0.98 -1.80; Pt -1.40 1.71 -1.35; Pt 1.40 1.72 -1.35; Pt 0.00 -2.73 -0.36; Pt 0.00 0.54 -3.57; Pt 2.80 -2.83 -0.36; Pt -2.80 -2.83 -0.36"}, "saddle along the step's foot": {"nearest_neighbours_A": "1 Pt at 2.42, 1 Pt at 2.68, 2 Pt at 2.76", "distance_beyond_the_edge's_row_A": 2.45, "height_over_the_edge's_row_A": 0.38, "most_displaced_atom_of_the_slab": "Pt, by 0.27 Å", "adatom's_Bader_charge_e": 0.98, "adatom's_Hirshfeld_moment_muB": -3.92, "cell's_moment_muB": 0.42, "change_in_the_work_function_eV": -0.42, "adatom's_rough_share_of_the_motion_along_the_path": 0.96, "atoms_around_the_adatom_A": "Cr 0.00 0.00 0.00; Pt 0.00 -0.57 -2.35; Pt 0.00 2.10 -1.67; Pt 1.38 -2.28 -0.70; Pt -1.37 -2.29 -0.71; Pt -2.79 -0.48 -2.09; Pt 2.80 -0.48 -2.09; Pt -2.75 2.16 -1.81; Pt 2.76 2.17 -1.81"}}, "clean_surface": {"work_function_eV": {"r²SCAN+rVV10": 5.72, "PBEsol": 5.71, "RPBE": 5.43}}, "free_atom": {"moment_muB": {"r²SCAN+rVV10": 6.0, "PBEsol": 6.0, "RPBE": 6.0}}, "notes_on_the_results": {"doubts": ["For the clean slab, the program warned in r²SCAN+rVV10 that it couldn't rule out a lower magnetic state."]}, "run_times": ["r²SCAN+rVV10 relaxation of a bulk metal in the DFT code (1 atoms): 10 s on 8 vCPUs (AMD EPYC).", "r²SCAN+rVV10 relaxation of a clean slab (80 atoms): 2,589 s on 16 vCPUs (AMD EPYC).", "search for sites and paths on the learned potential PET-OMat-S v1.0.0 (81 atoms): 173 s on 8 vCPUs (AMD EPYC).", "r²SCAN+rVV10 single points that steer the search in the DFT code, 11 runs (81 atoms): 18 to 40 s each on one H100.", "search for sites and paths on the learned potential PET-OMat-S v1.0.0, corrected to the DFT points so far, 4 runs (81 atoms): 242 to 687 s each on 8 vCPUs (Intel Xeon).", "r²SCAN+rVV10 points that settle a minimum, and its search for lower states, in the DFT code, 4 runs (81 atoms): 67 to 195 s each on one H100.", "r²SCAN+rVV10 points that settle a saddle, and its search for lower states, in the DFT code, 5 runs (81 atoms): 77 to 258 s each on one H100.", "r²SCAN+rVV10 single point of a clean slab, with the search for lower states, in the DFT code (80 atoms): 2,770 s on 16 vCPUs (Intel Xeon 6975P-C).", "r²SCAN+rVV10 states of a free atom in the DFT code (1 atoms): 37 s on 8 vCPUs (AMD EPYC).", "r²SCAN+rVV10 single points for the adatom's vibrations in the DFT code, 4 runs (81 atoms): 64 to 79 s each on one H100.", "PBEsol relaxation of a bulk metal in the DFT code (1 atoms): 7 s on 8 vCPUs (AMD EPYC).", "PBEsol relaxation of a clean slab, 2 runs (80 atoms): 91 to 442 s each on 16 vCPUs (AMD EPYC, Intel Xeon).", "PBEsol single point of a clean slab, with the search for lower states, in the DFT code (80 atoms): 520 s on 16 vCPUs (Intel Xeon).", "PBEsol states of a free atom in the DFT code (1 atoms): 10 s on 8 vCPUs (AMD EPYC).", "PBEsol points that settle a minimum, and its search for lower states, in the DFT code, 2 runs (81 atoms): 41 to 48 s each on one H100.", "PBEsol points that settle a saddle, and its search for lower states, in the DFT code, 4 runs (81 atoms): 43 to 80 s each on one H100.", "RPBE relaxation of a bulk metal in the DFT code (1 atoms): 8 s on 8 vCPUs (AMD EPYC).", "RPBE relaxation of a clean slab, 2 runs (80 atoms): 91 to 524 s each on 16 vCPUs (Intel Xeon, Intel Xeon 6975P-C).", "RPBE single point of a clean slab, with the search for lower states, in the DFT code (80 atoms): 491 s on 16 vCPUs (Intel Xeon).", "RPBE states of a free atom in the DFT code (1 atoms): 10 s on 8 vCPUs (AMD EPYC).", "RPBE points that settle a minimum, and its search for lower states, in the DFT code, 2 runs (81 atoms): 38 to 62 s each on one H100.", "RPBE points that settle a saddle, and its search for lower states, in the DFT code, 4 runs (81 atoms): 52 to 95 s each on one H100."]}